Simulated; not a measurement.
{"property": "capture of carriers at a defect's level", "host": "silicon", "formula": "Si", "space_group": "Fd-3m", "defect": "N on a site of Si next to an interstitial O", "symbol": "N_Si–O_i", "level": "(+1/0)", "series": ["Capture at the levels of N_Si–O_i in silicon", "Capture at the (+1/0) level of N_Si in silicon, alone and with a neighbouring defect", "Capture at the (+1/0) level of O_i in silicon, alone and with a neighbouring defect"], "method": "Every value is calculated by DFT, and not measured, in our plane-wave PAW DFT code. Each is under its method's name: the screened hybrid HSE06; DD-r²SCAN, which is r²SCAN with a share of 1/ε∞ = 0.089 of unscreened exact exchange; the middle-range hybrid HISS; or plain r²SCAN, whose gap is too narrow. The cell has 216 sites, on r²SCAN's lattice, with a shifted 2×2×2 k-mesh and smooth cutoffs centred on 510 eV (HSE06 and HISS) and 540 eV (DD-r²SCAN and r²SCAN). Each charge's start came from a search of many sites, shapes and spins in r²SCAN and HSE06, on an earlier build. HSE06 relaxed those starts. To find two states that a downhill path joins, one charge's structure is then given the other charge and relaxed. Each method relaxed both states at those spins, and followed each along the line through the minima, with closed shells kept unpolarised. Lower electronic states were searched for at both minima's structures, and not at the other points. The points take a looser SCF tolerance than the default, which moved a test's energy by under 0.2 meV. Where the carrier leaves its orbital on the defect, the difference of the two curves is extended as a straight line. Levels have Kumagai and Oba's correction (Phys. Rev. B 89, 195205), and count from that method's own band edges. Cross-sections follow Alkauskas, Yan and Van de Walle (Phys. Rev. B 90, 075202), on each method's anharmonic curves. All take HSE06's electron–phonon coupling with the bands within 26 meV of the edge, uncorrected for the cell's charge, and a point charge's Sommerfeld factor at HSE06's harmonic mean mass. That analysis is by our own code. There is no spin–orbit coupling, dispersion term, vibrational entropy or narrowing of the gap by vibrations.", "lab_check": {"result": "This kind missed most of the marks that were set before it was compared with measurements. Only its levels passed. The figures are HSE06's, mostly for Si, Ge and GaN, and no gate oxide or silicon nitride was checked.", "levels": "Passed in HSE06 and DD-r²SCAN, and missed in the other two. 55 of 57 were found, and missed by 0.13 eV on average (10% of the gap), and by up to 0.67. DD-r²SCAN's missed by 0.13, HISS's by 0.18 and r²SCAN's by 0.28. Differences within a host missed by 0.14 eV, which is 90% of their mean size, though those over 0.2 eV had the right sign in 93% of pairs. The only three in oxides (Ga₂O₃ and ZnO) were all about 0.4 eV too shallow (34 to 71% of their depth). HSE06's gaps of GaN and AlN are 8% too narrow, and the other hybrids' 5 to 16% too wide. Oxides' gaps may be further off.", "relaxation_energies": "Missed. 20 were too large by 0.17 eV on average (53% of the measured mean), as an offset and not a factor, and the other hybrids' were larger still. In GaN about 0.07 eV of that comes from how the measured ones are defined. Changes within a host were good to 28%, and those over 0.1 eV had the right sign in 96% of pairs. Ten phonon energies were 37% too low, largely as they leave out the ions beyond the cell.", "light": "Missed. All 16 energies were too low, by 0.45 eV on average (17%; DD-r²SCAN's missed by 12% and HISS's by 11%) and by up to 1.3 in ZnO, though changes over 0.2 eV within a host all had the right sign. Ten widths in GaN were within 11% on average, but their order was unreliable.", "cross_sections": "Missed badly. 30 of 44 got a value. The 16 that release under three times their relaxation energy were off by a median factor of 10, and by up to 10⁵. The other 14 were off by a median factor of about 6,000, and by up to 10¹⁰ or more, nearly all too low, as were all 7 at attractive centres.", "barriers": "Missed. The cross-sections' own had a value for only 11, which missed by 0.02 eV on average, or as much as their size. Of the 16 classical barriers on the curves, 8 were under 0.1 eV, and the rest were 0.12 to 2.3 eV. So a high barrier or a small cross-section here doesn't show that the real capture is slow."}, "known_error": "A random sample, of 69 levels of 25 defects, was repeated in HSE06 in a cell about twice as large, at one k-point. In gaps over 2 eV the levels moved by 0.3% of the gap on average, the relaxation energies by 1.5% of their mean and the barriers by 5% of theirs. In narrower gaps those were 1.3%, 7% and 27%, the last mostly in a few cases. Cross-sections typically moved under twofold, but at worst by over 10⁵ (in Ge). By the later, fuller set of those repeats, about one in nine distances between the minima, and one in seven Huang–Rhys factors, moved by 10% or more. Searching 26 crossings in all coordinates changed their barriers by about 20% of their mean, and lowered 5 by over 0.1 eV. In a small cell, VASP's HSE06 repeated 172 sums of the two relaxation energies to 0.3% of their mean in the wider gaps, and to 0.5% in the narrower. In one more it ended in another electronic state, and was 55% higher. A barrier that rests on an extended curve is rough. Searching 61 defects again, with three times the random moves, found a lower state at 7 of their 183 stable charges (4%).", "definitions": "Q is the mass-weighted distance along the straight line from the higher charge's minimum (x = 0) to the lower's (x = 1). A charge's relaxation energy is its energy at the other's structure above its own minimum. Its phonon energy is from the cell's curvature along Q about that minimum, and its Huang–Rhys factor counts the phonons in its relaxation. A barrier on the curves is the least classical energy at which the two states meet, with the carrier at its band's edge. Tunnelling or a crossing off the line can make a real activation energy far lower, and a repulsive centre's field adds to it. Marcus's is (released − λ)²/4λ, for the mean relaxation energy λ, where the two are within twofold. A capture is inverted if it releases more than the final charge's relaxation energy. Light's energies are vertical ones, between the level and that band's edge. They're given where they lie in the gap and both charges keep the carrier on the defect, and don't show that it glows. A width is at half height, for a Gaussian. It takes one vibration along the line for all those in the cell, and so is narrower than they would give wherever soft and stiff ones both take part. A cross-section is for direct capture by many phonons alone, into one final structure, and is the coefficient over √(3kT/m), with the density-of-states mass. It leaves out capture through excited or hydrogen-like states, other vibrations, Auger capture and light, so a real one can be far larger. The carrier is taken to be in its band, though many oxides trap holes by themselves. A host's atom between the sites, with an empty site beside it, has sometimes just swung aside by about 1 Å, with its bonds whole. A small v is a vacancy.", "notes_with_values_in_HSE06_unless_they_name_another_method": ["Some of these results are doubtful; see the notes after them."], "band_gap_eV": {"HSE06": 1.14, "DD-r²SCAN": 1.15, "HISS": 1.42, "r²SCAN": 0.77}, "level_above_valence_band_eV": {"HSE06": 0.3, "DD-r²SCAN": 0.16, "HISS": 0.34, "r²SCAN": 0.0}, "distance_between_the_minima_u½Å": {"HSE06": 4.94, "DD-r²SCAN": 4.87, "HISS": 5.07, "r²SCAN": 4.78}, "longest_move_of_an_atom_Å": {"HSE06": 0.61, "DD-r²SCAN": 0.61, "HISS": 0.62, "r²SCAN": 0.6}, "states": [{"charge": 1, "net_spin_μB": 0, "structure_in_HSE06": "One O lies between the sites, with 2 Si at 1.60 to 1.65 Å. One N lies on a 4-fold site of Si, with 4 Si at 1.93 to 2.06 Å. Those two atoms are 2.66 Å apart. Of the host's other atoms, these have drawn apart: Si–Si from 2.36 to 3.17 Å.", "relaxation_energy_eV": {"HSE06": 0.29, "DD-r²SCAN": 0.22, "HISS": 0.26, "r²SCAN": 0.17}, "phonon_energy_meV": {"HSE06": 32, "DD-r²SCAN": 29, "HISS": 32, "r²SCAN": 26}, "Huang_Rhys_factor": {"HSE06": 9.2, "DD-r²SCAN": 7.6, "HISS": 8.1, "r²SCAN": 6.4}}, {"charge": 0, "net_spin_μB": 1, "structure_in_HSE06": "One O lies between the sites, with 2 Si at 1.61 to 1.64 Å. One N lies 0.68 Å from a 4-fold site of Si, with 3 Si at 1.79 to 1.85 Å. Those two atoms are 2.66 Å apart. Of the host's other atoms, these have drawn apart: Si–Si from 2.36 to 3.16 Å.", "relaxation_energy_eV": {"HSE06": 0.56, "DD-r²SCAN": 0.62, "HISS": 0.83, "r²SCAN": 0.52}, "phonon_energy_meV": {"HSE06": 21, "DD-r²SCAN": 22, "HISS": 23, "r²SCAN": 21}, "Huang_Rhys_factor": {"HSE06": 27.0, "DD-r²SCAN": 28.0, "HISS": 36.0, "r²SCAN": 25.0}}], "electron_capture": {"reaction": "N_Si–O_i(+1) + e⁻ → N_Si–O_i(0)", "centre": "attractive", "energy_released_eV": {"HSE06": 0.84, "DD-r²SCAN": 0.98, "HISS": 1.08, "r²SCAN": 0.77}, "barrier_on_the_curves_eV": {"HSE06": "not found, as the level stops moving", "DD-r²SCAN": "not found, as the level stops moving", "HISS": "not found, as the level stops moving", "r²SCAN": "not found, as the level stops moving"}, "Marcus's_barrier_eV": {"HSE06": 0.1}, "emitted_light_eV": {"HSE06": 0.28, "DD-r²SCAN": 0.36, "HISS": 0.25, "r²SCAN": 0.25}, "absorbed_light_that_frees_the_carrier_eV": {"HSE06": 1.13, "HISS": 1.34}, "no_cross_section": "The curves give none."}, "hole_capture": {"reaction": "N_Si–O_i(0) + h⁺ → N_Si–O_i(+1)", "centre": "neutral", "energy_released_eV": {"HSE06": 0.3, "DD-r²SCAN": 0.16, "HISS": 0.34, "r²SCAN": 0.0}, "barrier_on_the_curves_eV": {"HSE06": 0.0, "DD-r²SCAN": 0.03, "HISS": "not found, as the level stops moving", "r²SCAN": 0.13}, "Marcus's_barrier_eV": {"HSE06": 0.01}, "emitted_light_eV": {"HISS": 0.08}, "absorbed_light_that_frees_the_carrier_eV": {"HSE06": 0.86, "DD-r²SCAN": 0.78, "HISS": 1.17, "r²SCAN": 0.53}, "direct_multiphonon_cross_section_at_300_K_cm²": {"HSE06": 4e-14, "DD-r²SCAN": 6.8e-15, "r²SCAN": 4.6e-17}, "its_range_among_the_hybrids_in_decades": 0.8, "in_HSE06": {"coupling_eV_per_u½Å": 0.0064, "coupling_taken_at": "N_Si–O_i(+1)", "Sommerfeld_factor_at_300_K": 1.0, "coefficient_at_300_K_cm³_per_s": 6.2e-07, "cross_section_cm²": {"150 K": 5.4e-14, "450 K": 3.4e-14}, "its_activation_energy_near_300_K_eV": -0.01}}, "agreement_between_methods": {"the_level_lies": {"in the gap's lower half": "HSE06, DD-r²SCAN, HISS and r²SCAN"}, "the_electron's_capture_is": {"inverted": "HSE06, DD-r²SCAN, HISS and r²SCAN"}, "the_hole's_capture_is": {"inverted": "HSE06 and HISS", "not inverted": "DD-r²SCAN and r²SCAN"}, "range_of_λ_among_the_hybrids_as_percent_of_its_mean": 27}, "atoms_in_HSE06": {"orbital_that_takes_the_carrier": "By Löwdin's projections at x = 0.5 and one k-point, which can make like atoms differ, it has 44% on Si5 (mostly p) and 11% on N1 (mostly p), and 11% on the half of the atoms that is furthest from the defect.", "bonds_and_near_distances_that_change_most_Å_from_+1_to_0": ["Si5–N1 2.057 → 3.208", "Si4–N1 2.056 → 1.848", "Si3–N1 1.955 → 1.808", "Si1–N1 1.929 → 1.791", "Si5–Si8 2.437 → 2.332", "Si5–Si9 2.409 → 2.328"], "columns": "atom | place at x = 0, in Å from the defect's middle | move to x = 1, in Å | moments at x = 0 and 1, in μB", "nearest_atoms": ["N1 | -0.94 -0.08 0.94 | 0.34 0.34 0.38 | 0.00 0.05", "O1 | 0.94 0.08 -0.94 | -0.01 -0.01 0.08 | 0.00 0.01", "Si1 | 0.11 1.17 -0.11 | 0.09 0.04 0.12 | 0.00 0.01", "Si2 | 2.05 -0.41 -2.05 | -0.05 0.00 0.05 | 0.00 0.00", "Si3 | -2.07 1.04 2.07 | 0.13 0.08 0.10 | 0.00 0.01", "Si4 | 0.32 -1.30 2.01 | 0.03 0.16 0.06 | 0.00 0.02", "Si5 | -2.01 -1.30 -0.32 | -0.27 -0.34 -0.33 | 0.00 0.49", "Si6 | 3.37 -1.62 -0.57 | -0.01 0.00 0.01 | 0.00 0.00", "Si7 | 0.57 -1.62 -3.37 | -0.02 0.00 0.01 | 0.00 0.00", "Si8 | -0.78 -2.77 -1.82 | -0.05 -0.14 -0.13 | 0.00 0.04", "Si9 | -3.48 -2.80 0.86 | -0.10 -0.11 -0.06 | 0.00 0.05"]}, "curves_in_HSE06": {"columns": "x | Q in u½Å | the cell's energy in eV above its own minimum, of N_Si–O_i(+1) | of N_Si–O_i(0). Brackets mark a point that the curve leaves out, as one charge's electrons are changing their state there or before it, and a dash one that wasn't obtained.", "points": ["-0.51 | -2.52 | 2.677 | 3.170", "-0.44 | -2.17 | 1.589 | 2.104", "-0.33 | -1.64 | 0.665 | 1.206", "0.00 | 0.00 | 0.000 | 0.560", "0.17 | 0.82 | 0.045 | 0.530", "0.33 | 1.65 | 0.119 | 0.432", "0.50 | 2.47 | 0.180 | 0.279", "0.67 | 3.29 | 0.221 | 0.134", "0.83 | 4.12 | 0.253 | 0.035", "1.00 | 4.94 | 0.293 | 0.000", "1.34 | 6.60 | 0.468 | 0.152", "1.66 | 8.23 | 0.851 | 0.596", "2.02 | 10.00 | 1.562 | 1.385", "2.42 | 11.95 | 2.717 | 2.589"]}, "host_crystal": {"primitive_cell_Å": ["0.0000 2.7221 -2.7221", "-2.7221 -2.7221 0.0000", "0.0000 2.7221 2.7221"], "supercell_matrix": [[-3, -6, -3], [-3, 0, 3], [-3, 0, -3]], "nearest_image_Å": 16.3, "means_over_directions_in_HSE06": {"optical_permittivity": 11.22, "static_permittivity": 11.2}, "masses_of_one_band_and_valley_in_HSE06": {"electron": {"density_of_states": 0.32, "harmonic_mean": 0.26}, "hole": {"density_of_states": 0.57, "harmonic_mean": 0.22}}}, "notes_on_the_results": {"notes_with_values_in_HSE06_unless_they_name_another_method": ["When the lowest N_Si–O_i(0) was given a hole, it relaxed to a state 0.09 eV above the lowest N_Si–O_i(+1).", "In HSE06, DD-r²SCAN, HISS and r²SCAN the level stops moving along the line before it reaches the conduction band. An excited state, which an extended curve may follow, or other motions could still take it there, so this doesn't show that electrons are captured slowly.", "In HSE06, DD-r²SCAN and HISS the carrier moves to other atoms on the way to the conduction band, and the curves follow it. Its first orbital might still reach the band.", "In HSE06, DD-r²SCAN and HISS an atom moves by over 0.6 Å, so one straight vibration describes the change only roughly.", "In HISS the level stops moving along the line before it reaches the valence band. An excited state, which an extended curve may follow, or other motions could still take it there, so this doesn't show that holes are captured slowly.", "In r²SCAN the curves leave out one or more points at or between the minima, from where the energy or slope breaks from their trend, so barriers beyond that are less sure."]}, "run_times": ["HSE06 relaxation and search for lower electronic states in our DFT code, 4 runs (217 atoms): 49 to 81 s each on one H100.", "HSE06 in our DFT code: both charges' relaxations, the points of both curves, and the searches for lower electronic states (217 atoms): 630 s on one H100.", "HSE06 relaxation of the perfect supercell, and band edges in the primitive cell, in our DFT code (216 atoms): 22 s on one H200.", "HSE06 electron–phonon couplings with the band edges in our DFT code (217 atoms): 602 s on one H100.", "DD-r²SCAN in our DFT code: both charges' relaxations, the points of both curves, and the searches for lower electronic states (217 atoms): 960 s on one H100.", "DD-r²SCAN relaxation of the perfect supercell, and band edges in the primitive cell, in our DFT code (216 atoms): 25 s on one H200.", "HISS in our DFT code: both charges' relaxations, the points of both curves, and the searches for lower electronic states (217 atoms): 677 s on one H100.", "HISS relaxation of the perfect supercell, and band edges in the primitive cell, in our DFT code (216 atoms): 36 s on one H200.", "r²SCAN in our DFT code: both charges' relaxations, the points of both curves, and the searches for lower electronic states (217 atoms): 8,324 s on 32 vCPUs (Intel Xeon).", "r²SCAN relaxation of the perfect supercell, and band edges in the primitive cell, in our DFT code (216 atoms): 52 s on 32 vCPUs (AMD EPYC)."]}